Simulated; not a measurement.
{"material": "amorphous Zr₇₇Al₂₃ oxynitride with 28% N", "nominal_atomic_percent": {"Al": 8.67, "N": 17.45, "O": 44.87, "Zr": 29.02}, "how_its_cells_were_made": "The learned potential PET-MAD-S 1.6 cooled 6 melts of about 100 atoms (starting temperature 3700 to 4000 K) at 83 to 250 K/ps, with its pressure corrected to DFT's, to 45% of their starting temperature, and then to 300 K in a few ps. VASP, in r²SCAN+rVV10 without spin, then relaxed each glass's atoms and volume at 0 K. Springs kept the hot anions from pairing. So fast a quench leaves more disorder than a real glass has, and the composition may really crystallise or unmix.", "cell": "Number 1 of 6. One cell's values scatter about the glass's.", "atoms_in_the_cell": {"Al": 9, "N": 17, "O": 44, "Zr": 28}, "structure": {"method": "A learned potential's quench, last relaxed in r²SCAN+rVV10 by our DFT code.", "cubic_cell_side_angstrom": 10.69, "positions_angstrom": {"Al": [[6.55, 10.65, 5.99], [3.17, 7.61, 10.27], [10.49, 7.16, 1.17], [8.38, 10.3, 3.43], [4.01, 10.27, 7.69], [5.29, 8.89, 0.65], [0.55, 1.49, 0.35], [8.46, 8.34, 6.39], [6.13, 8.53, 8.63]], "N": [[1.83, 0.73, 4.04], [0.94, 3.15, 6.15], [6.18, 4.22, 5.33], [2.06, 0.97, 1.32], [5.71, 4.39, 8.65], [6.43, 1.77, 6.54], [10.64, 6.06, 10.36], [0.09, 3.25, 0.69], [8.3, 3.76, 8.23], [4.46, 1.25, 3.94], [3.37, 3.71, 7.04], [3.66, 3.89, 4.15], [0.49, 3.89, 8.7], [2.44, 6.27, 6.61], [3.34, 5.79, 9.78], [7.36, 7.03, 5.66], [8.27, 10.12, 6.4]], "O": [[9.43, 6.02, 7.58], [9.81, 9.7, 9.08], [9.22, 2.16, 6.2], [1.04, 3.31, 3.54], [7.18, 5.99, 3.25], [7.66, 0.11, 1.83], [0.55, 0.52, 6.88], [6.28, 7.92, 1.78], [1.96, 5.52, 1.63], [1.71, 8.53, 9.96], [5.69, 9.9, 7.57], [10.08, 10.56, 3.74], [9.14, 8.13, 0.47], [8.13, 1.05, 9.33], [3.71, 0.93, 6.55], [9.2, 4.61, 4.98], [9.61, 6.18, 2.37], [7.88, 7.96, 8.1], [0.69, 1.13, 9.33], [7.91, 6.05, 9.82], [1.26, 6.29, 4.28], [3.68, 7.99, 1.25], [0.93, 8.17, 2.02], [2.4, 8.75, 4.13], [5.47, 2.1, 10.04], [6.68, 3.03, 3.01], [0.43, 8.16, 7.68], [2.9, 3.03, 9.98], [7.2, 0.69, 4.27], [9.29, 2.42, 3.51], [4.5, 6.63, 3.67], [6.78, 9.2, 10.21], [5.73, 5.19, 1.18], [4.39, 2.6, 1.57], [8.38, 4.34, 1.12], [3.1, 0.28, 9.01], [4.54, 8.57, 9.64], [9.98, 7.85, 5.49], [4.92, 10.57, 1.17], [2.73, 9.28, 6.9], [8.08, 8.59, 3.61], [5.42, 9.51, 4.95], [10.28, 0.13, 1.01], [5.54, 6.97, 7.85]], "Zr": [[9.29, 0.58, 7.6], [0.95, 10.18, 2.51], [7.24, 5.78, 7.71], [0.15, 1.72, 4.8], [6.21, 7.81, 4.06], [5.47, 4.7, 3.42], [2.64, 7.03, 2.77], [4.8, 4.11, 10.44], [3.97, 5.62, 7.81], [8.48, 10.19, 0.03], [2.12, 4.64, 5.29], [9.73, 7.48, 9.06], [5.94, 1.23, 2.52], [1.81, 2.47, 7.92], [9.95, 4.1, 6.99], [7.64, 2.82, 4.93], [7.48, 6.35, 1.2], [9.33, 4.36, 10.0], [1.24, 9.85, 8.59], [2.82, 2.28, 2.97], [1.41, 7.79, 5.88], [8.98, 6.52, 4.36], [4.63, 2.74, 5.76], [6.7, 2.48, 8.47], [3.42, 10.41, 4.9], [1.59, 4.71, 10.44], [10.01, 3.94, 2.43], [3.71, 1.14, 0.08]]}}, "density": {"method": "The volume that VASP's r²SCAN+rVV10 gave after the learned potential's quench.", "known_error": "It was 4% from the measured density (root mean square) in 45 oxide glasses and dense films.", "g_per_cm3": 5.08}, "thermal_conductivity": {"method": "Calculated by the harmonic theory of Allen and Feldman, in r²SCAN+rVV10 without spin, by our plane-wave PAW DFT code. That relaxed the cell's atoms again at its volume, to 0.003 eV/Å, and found its force constants by perturbation theory, at 500 eV and Γ. They were interpolated to 4×4×4 wavevectors, with the long-ranged forces of the Born charges. A mode's diffusivity sums its couplings to the others by the heat flux, and we gave that sum's delta function a Gaussian's standard deviation of 1.3 meV, which is four spacings of the lower half of the modes. The modes have Bose–Einstein statistics, and the structure is frozen at every temperature. Anharmonicity, the long free paths of sound waves, any electrons' heat and a film's interfaces are left out.", "known_error": "It usually reads low, and it failed its check on films. For about 55 bulk oxide glasses at room temperature, it gave a median 0.8 of the measured value, and 0.65 to 1.1 for eight in ten. About a quarter of those were measured as diffusivities, which we multiplied by our own heat capacities. For 19 oxide and nitride films the median was 0.8 too, but that range was 0.5 to 1.6, and it predicted the changes between one laboratory's films no better than assuming none. In–Zn and In–Ga–Zn oxides read 0.45 to 0.75, and no oxide of Hf or Zr could be checked. Other temperatures are nearly unchecked, and the cold values can be much lower still, as Si₃N₄'s was at 100 K.", "at_300_k_w_per_m_k": 1.02, "along_x_y_and_z_at_300_k_w_per_m_k": [1.03, 0.976, 1.05], "by_temperature_w_per_m_k": {"100 K": 0.466, "150 K": 0.677, "200 K": 0.831, "250 K": 0.941, "300 K": 1.02, "400 K": 1.12, "500 K": 1.17, "600 K": 1.2}}, "dielectric_response": {"method": "Perturbation theory in r²SCAN+rVV10 by our DFT code, on a shifted 2×2×2 mesh, with the ions' part from the harmonic modes at Γ. One soft mode can dominate that part in a cell.", "known_error": "These weren't themselves checked against measurements. In 356 oxide cells both constants were a median 2% above those of a method in VASP, whose static constant erred by about 25% against measured oxides. That one was 1.6 to 1.8 times too high for five of nine films with much La or Zr, and only 0.4 to 0.6 of the four highest measured constants, those of Nb₂O₅, SrTa₂O₆, LaLuO₃ and a bismuth borate.", "electronic_dielectric_constant": 5.14, "static_dielectric_constant": 20.6, "mean_born_charges_e": {"Al": 3.1, "N": -3.07, "O": -2.55, "Zr": 4.88}}, "notes_on_the_results": {"remarks": ["1 of the 6 melts showed Bragg peaks at first, and ended amorphous only when cooled again, faster."]}, "run_times": ["r²SCAN+rVV10 relaxation, perturbation theory with a field and Allen–Feldman sums in our DFT code (98 atoms): 477 s on 16 vCPUs (AMD EPYC)."]}